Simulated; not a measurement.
{"formula": "Cs2Bi2PuS6", "space_group": "C2/m", "property": "orbital make-up of the electronic states", "method": {"name": "r²SCAN+rVV10, with Löwdin's projections of the states", "program": "our DFT code", "known_error": "In our tests on 61 crystals, our DFT code and VASP agreed within 0.05 eV on a centre and 1 point on a share nine times in ten, but another choice of orbitals often changes a share by 10 to 60% of itself, and typically moves a centre by 0.1 eV, or by 0.3 for an early metal's d and 0.7 for a metal's p."}, "notes": ["Our DFT code projects the states on free atoms' orbitals, made orthogonal by Löwdin's method, and our own script averages over energy, so counts and shares are approximate.", "A shell's centre is the mean energy of the middle 80% of its filled states, over all its element's atoms, and its marks are the means around their 10% and 90% points. Its count includes its share of the bonds, so a formally empty shell has one too.", "Energies are from the valence-band top, and states are counted down to −12 eV, or −17 for Cs 5p, Bi 6s, Bi 6p, Pu 6d and S 3p. A shell may have gaps between its marks, so its centre is a mean and needn't be a level. Weight in a distant band can pull a mark far out, and the centre too.", "In reality the 5f states of Pu are much changed by spin–orbit coupling and by correlation, which are left out, so their figures are only a rough guide.", "The shares of the highest filled and the lowest empty state are means over any states that are degenerate with them. Those within 0.3 eV can differ, since a flatter band nearby can outweigh that state.", "The rest of the states lies in shells that aren't named, such as most elements' outer s, or in no orbital, as between the atoms. Most metals' empty p shells aren't projected on, so their neighbours' counts and shares take in part of that weight.", "The empty d shell of Cs isn't projected on, so the other atoms' shares take in part of that weight.", "The d shell of Pu is wide enough to take in part of the neighbours' states, so its weight in the filled states can be too high.", "These states are calculated without spin–orbit coupling, which would split Bi 6p and Cs 5p.", "The remaining notes are on the crystal's structure and ground state.", "A partly filled 5f shell has several states in r²SCAN, and a calculation can end in one that is up to 0.1 eV per atom above the lowest, with another gap and another ranking of the magnetic orders.", "r²SCAN puts the filled 5f levels of plutonium too high and the empty ones too low, so the real gap may be much wider than r²SCAN's.", "r²SCAN+rVV10 can choose the wrong magnetic order, or give one to a crystal that really has none."], "caution": "The crystal's structure or ground state is in some doubt; see the notes after the results.", "values": {"filled_shells": {"Cs 5p": {"electrons_per_atom": 6.0, "centre_eV": -8.24, "lower_mark_eV": -8.7, "upper_mark_eV": -8.0}, "Bi 6s": {"electrons_per_atom": 2.0, "centre_eV": -9.62, "lower_mark_eV": -13.2, "upper_mark_eV": -1.9}, "Bi 6p": {"electrons_per_atom": 2.1, "centre_eV": null, "lower_mark_eV": null, "upper_mark_eV": -2.4}, "Pu 6d": {"electrons_per_atom": 2.4, "centre_eV": null, "lower_mark_eV": null, "upper_mark_eV": -1.0}, "Pu 5f": {"electrons_per_atom": 5.0, "centre_eV": -1.26, "lower_mark_eV": -2.1, "upper_mark_eV": -0.4}, "S 3p": {"electrons_per_atom": 4.7, "centre_eV": -1.97, "lower_mark_eV": -3.8, "upper_mark_eV": -0.7}}, "shares_within_0.3_eV_of_the_valence_band_top_percent": {"S 3p": 59, "Pu 5f": 31, "Bi 6s": 7, "Pu 6d": 1, "Bi 6p": 1, "the rest": 2}, "shares_within_0.3_eV_of_the_conduction_band_bottom_percent": {"Pu 5f": 77, "S 3p": 19, "the rest": 3}, "shares_of_the_highest_filled_state_percent": {"S 3p": 79, "Bi 6s": 12, "Pu 5f": 7, "the rest": 2}, "shares_of_the_lowest_empty_state_percent": {"Pu 5f": 84, "S 3p": 13, "the rest": 3}}, "structure": {"cell": {"a": 7.026, "b": 12.159, "c": 8.56, "beta": 106.59}, "sites": [["Cs", "4g", 0, 0.1704, 0], ["Bi", "4h", 0, 0.3326, 0.5], ["Pu", "2c", 0, 0, 0.5], ["S", "4i", 0.2545, 0, 0.3158], ["S", "8j", 0.2246, 0.1602, 0.685]], "relaxed_in": "r²SCAN+rVV10", "starting_structure": "a calculated one from the Alexandria database"}, "ground_state": {"method": "r²SCAN+rVV10", "program": "our DFT code", "energy_above_hull_meV_per_atom": 2, "magnetic_order": "antiferromagnetic"}, "notes_on_the_results": {"notes": ["Part of Bi 6p lies far down, among the s bands, which pull its lower mark down to −11.6 eV, and can pull its centre too, which comes out at −4.13 eV, so neither is given as a value.", "Part of Pu 6d lies far down, among the s bands, which pull its lower mark down to −12.3 eV, and can pull its centre too, which comes out at −4.89 eV, so neither is given as a value.", "The highest energy at which Cs 5p holds most of the states is −7.88 eV, and the next band begins 3.65 eV above that.", "The remaining notes are on the crystal's structure and ground state.", "The ground state's moments on plutonium are the spins alone, without the orbital moments that spin–orbit coupling brings. The real moments on plutonium, and their order, may be quite different, or they may vanish.", "The spins lie 7.0 Å or more apart and hardly couple, so they would be paramagnetic at all but the lowest temperatures."]}, "run_times": {"this_property": ["Our DFT code, r²SCAN+rVV10 single point with density of states (22 atoms, 45 k-points, 288-point k-mesh for the density of states, spin-polarised): 5.6 min on 16 vCPUs (Intel Xeon)."]}}